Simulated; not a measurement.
{"formula": "MoS2", "space_group": "P6_3/mmc", "property": "spin–orbit splittings at the band edges", "method": {"name": "r²SCAN with spin–orbit coupling", "program": "dft", "known_error": "In our tests on 11 semiconductors with no atom heavier than tellurium, r²SCAN's split-off energies were typically 5% under the measured ones (in Carrier and Wei, arXiv:cond-mat/0403409), while its gaps are usually too narrow, and its spin splittings have had only one test against measurement (Sakano et al., arXiv:1205.3005)."}, "notes": ["The bands, and so the gap, were made self-consistent with spin–orbit coupling, with no atom moved.", "The crystal has an inversion, which with time reversal keeps every level twofold, so no band's spins are split.", "Coordinates of k are in the reciprocal axes of the conventional cell."], "caution": "The crystal's structure or ground state is in some doubt; see the notes after the results.", "values": {"r²SCAN_gap_without_the_coupling_eV": 1.03, "r²SCAN_gap_with_the_coupling_eV": 1.03, "valence_top_at": "Γ", "conduction_bottom_at": "near k = (0.18, 0.18, 0)", "valence_spin_splitting_meV": 0, "valence_spin_splitting_coefficient_α_eV_Å": 0, "conduction_spin_splitting_meV": 0, "conduction_spin_splitting_coefficient_α_eV_Å": 0}, "structure": {"cell": {"a": 3.173, "c": 12.435}, "sites": [["Mo", "2c", "1/3", "2/3", 0.25], ["S", "4f", "1/3", "2/3", 0.6249]], "relaxed_in": "r²SCAN+rVV10", "starting_structure": "a measured one from the Crystallography Open Database"}, "ground_state": {"method": "r²SCAN+rVV10", "program": "dft", "energy_above_hull_meV_per_atom": 0, "magnetic_order": "none"}, "notes_on_the_results": {"notes": ["Without the coupling, neither edge is a threefold level that lies clear of the other bands, so no split-off energy is given.", "The remaining notes are on the crystal's structure and ground state.", "At its size, the gap in r²SCAN+rVV10 is typically 20 to 40% too narrow, by our tests, and can be under half the real one."]}, "run_times": {"this_property": ["r²SCAN single point, 2 runs (6 atoms): 2 s (98 k-points) and 8 s (432 k-points) on 4 vCPUs (Intel Xeon).", "r²SCAN single point with band energies, 3 runs (6 atoms, 98 k-points): from 2 s (bands at 21 k-points) to 5 s (bands at 79 k-points) on 4 vCPUs (Intel Xeon), summing to 9 s.", "r²SCAN+SOC single point with band energies (6 atoms, 98 k-points, with a search for the band edges): 18 s on 16 vCPUs (Intel Xeon).", "Together these used 6.1 vCPU-minutes."]}}